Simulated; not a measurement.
{"formula": "Cd3ZnSe4", "space_group": "P-43m", "property": "point defect", "of": {"defect": "Li on Zn's site"}, "method": {"name": "HSE06 supercell at one k-point, with the atoms held where r²SCAN+rVV10 left them after a search in PBEsol, and corrected for its size", "program": "VASP 6.6.1, with our DFT code for the band gap and the permittivities, and pydefect 0.10.1 for the correction", "known_error": "Only two deep acceptors' levels were checked, which were 0.06 and 0.13 eV deeper than measured."}, "notes": ["Charges from +1 to −1 were calculated, in a supercell of 48 atoms whose images lie 10.4 Å apart. There, at one mean-value k-point, away from Γ, VASP relaxed seven defect structures with PBEsol, and then, with r²SCAN+rVV10, the best at each charge that the defect held. A relaxation stops, often at its first step in the second functional, once it is predicted to gain under 4 meV more in the first or 8 meV in the second, and that gain is counted. One that runs out of steps may have up to 50 meV left. The size correction (after Kumagai and Oba) uses a static permittivity of 9.8.", "This Li has no valence electron left to give once the defect's charge is −1, so at +1 the further holes are on the host's atoms, some of which may have formed a new bond. Only the nearest neighbours are listed, so longer bonds may be left out.", "The remaining notes are on the crystal's structure and ground state.", "The gap in r²SCAN+rVV10 is typically 20 to 30% too narrow, by our tests."], "caution": "Some of these results are doubtful; see the notes after them.", "structure": {"cell": {"a": 5.984}, "sites": [["Cd", "3c", 0, 0.5, 0.5], ["Zn", "1a", 0, 0, 0], ["Se", "4e", 0.2376, 0.2376, 0.2376]], "relaxed_in": "r²SCAN+rVV10", "starting_structure": "a calculated one from the Materials Project"}, "values": {"host_band_gap_eV": 1.7, "stable_charges": [1, 0, -1], "transition_levels": [{"charges": "+1/0", "above_valence_band_eV": 0.01, "below_conduction_band_eV": 1.69}, {"charges": "0/-1", "above_valence_band_eV": 0.11, "below_conduction_band_eV": 1.59, "kind": "shallow acceptor"}]}, "ground_state": {"method": "r²SCAN+rVV10", "program": "our DFT code", "energy_above_hull_meV_per_atom": 9, "magnetic_order": "none"}, "notes_on_the_results": {"notes": ["VASP then ran HSE06 on three of the defect's structures and on the perfect cell, with the atoms held. Those are the states that were stable in r²SCAN or might become so, and the hybrid hasn't tested any other charge. The valence-band top is the perfect cell's highest level, moved by r²SCAN's step from its k-point to the true top, and the gap of 1.7 eV is HSE06's by our DFT code.", "As the Fermi level rises through the gap, the defect's charge goes from +1 to 0, then −1. (+1/0) lies 0.01 eV above the valence-band top and 1.69 eV below the conduction-band bottom. (0/−1) is shallow: no deeper state of its hole was found, and a hydrogen-like model with a calculated band mass of 0.77 free-electron masses binds it by roughly 0.11 eV.", "Counting from the valence-band top, the study from r²SCAN+rVV10's energies, in the same gap, has (0/−1) shallow, about 0.11 eV from the valence-band top by a hydrogen-like model.", "At a charge of −1, it has 4 Se at 2.51 Å, where Zn had 4 Se at 2.46 Å. At a charge of +1, it has 4 Se at 2.39 to 2.54 Å, where Zn had 4 Se at 2.46 Å, and lies 0.6 Å off the site, and 2 Se atoms have moved 0.8 Å off their sites.", "A shallow level's depth isn't the hybrid's own, since the model takes its mass and permittivity from the study in r²SCAN. The level (+1/0) lies so near the valence-band top that the charge +1 may not be stable."]}, "run_times": {"this_property": ["Our DFT code, r²SCAN single point, 2 runs (8 atoms): 8 s (54 k-points) and 8 s (256 k-points) on 4 vCPUs (AMD EPYC).", "Our DFT code, r²SCAN single point with band energies, 3 runs (8 atoms): from 5 s (5×5×5 k-mesh, bands at 4 k-points) to 9 s (54 k-points, bands at 19 k-points) on 4 vCPUs (AMD EPYC), summing to 21 s.", "Our DFT code, HSE06 single point (8 atoms, 5×5×5 k-mesh): 32 s on 16 vCPUs (AMD EPYC).", "Our DFT code, r²SCAN DFPT Γ-point phonons, permittivity and Born charges with their ground state (8 atoms, 108 k-points, 500-point k-mesh for the density and further k-points of its own for the field's response): 44 s on 16 vCPUs (AMD EPYC).", "pydefect, finite-size charge corrections, 14 runs: 2 to 4 s each on 4 vCPUs, summing to 37 s.", "Its runs, timed or not, include those on the perfect crystal, and the semilocal search for the defect's structures."]}}